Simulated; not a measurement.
{"material": "amorphous C₆₈Si₂₃H₉ at 2.766 g/cm³", "family": "covalent amorphous films", "design": {"base": "C", "second": "Si", "second_percent": 23, "third": "H", "third_percent": 9, "fourth": null, "fourth_percent": 0, "packing": 100}, "nominal_atomic_percent": {"C": 68.0, "H": 9.0, "Si": 23.0}, "method": "One cell of this glass, which learned potentials quenched from the melt and DFT then relaxed. One cell's values scatter about the glass's. Springs hindered gas molecules from forming while it was hot, and where there is Si they also hinder any O from bonding to C or H. The density is an input. So fast a quench leaves far more dangling bonds than a real film has, and the composition may really crystallise or unmix. VASP then calculated the cells in r²SCAN+rVV10 at one k-point, without spin. A cell counts as relaxed if no force is over 0.15 eV/Å. A learned potential proposes how the ions follow a strain or a field, and directions in which it slides are pinned. That can leave one cell's modulus a fifth too high. The moduli are Voigt's averages, an upper bound. Neighbours are counted within 0.4 Å of the sum of their covalent radii but not across four-membered rings, and their means are over the atoms other than hydrogen. The mean bond length averages each kind of bond's median, and leaves out bonds to hydrogen. The formation energy is from the elements' crystals and molecules, whose runs had their own cutoff and k-meshes, with no correction. The electrons' responses are plain r²SCAN's. The spectrum is of independent electrons on a finer mesh, with the empty bands raised by HSE06's shift. The index is at 633 nm, from ε∞ in a finite field, with that spectrum's dispersion. A defect's absorption can pull a cell's index below √ε∞.", "check_against_measurements": {"summary": "Against measurements on deposited films, at their measured densities, this method's mean error, and its root-mean-square error in a change, were: Young's modulus 15% high and 31% (9 cases, and 4 with no value); index 31% high and 76% (10 cases, and 7 with no value); dielectric constant κ 4% low and 23% (13 cases, and 1 with no value). Over amorphous materials of all sorts, they were 1% high and 2% for 50 bond lengths, and 1% high and 13% for 53 coordination numbers. The index did no better than predicting no change. No formation energy or thermal conductivity was compared.", "properties": {"Young's modulus": {"bar": "missed, with an error in a change of 31%, against a bar of 22% and 143% for predicting no change", "least_change_taken_as_resolved": "37%"}, "dielectric constant κ": {"bar": "missed, with an error in a change of 23%, against a bar of 15% and 40% for predicting no change", "least_change_taken_as_resolved": "27%"}, "mean bond length": {"bar": "missed, with an error in a change of 2.7% among films, against a bar of 2% and 22% for predicting no change", "least_change_taken_as_resolved": "4%"}, "mean coordination number": {"bar": "missed, with an error in a change of 13% (15% among films), against a bar of 10% and 69% for predicting no change", "least_change_taken_as_resolved": "17%"}}, "failed": {"refractive index": "an error in a change of 76%, against a bar of 3.5% and 18% for predicting no change"}}, "atoms_in_the_cell": {"C": 74, "H": 10, "Si": 25}, "density_g_per_cm3": 2.766, "youngs_modulus_gpa": 276.769, "mean_coordination": 3.606, "mean_bond_length_angstrom": 1.717, "formation_energy_ev_per_atom": 0.477, "pressure_gpa": 10.558, "bulk_modulus_gpa": 205.123, "shear_modulus_gpa": 108.526, "hse06_gap_between_levels_at_gamma_ev": 0.532, "failures": ["It gave no response to a field. Its gap in r²SCAN is under 0.25 eV, which is too narrow for a finite field."], "structure_from_the_learned_potential": {"cubic_cell_side_angstrom": 9.869, "positions_angstrom": {"C": [[9.113, 0.393, 8.72], [0.193, 3.002, 7.342], [0.069, 0.95, 9.782], [0.704, 8.496, 9.838], [4.091, 4.887, 8.132], [0.687, 4.634, 9.572], [6.315, 4.515, 4.347], [7.737, 4.037, 5.05], [0.42, 1.712, 6.99], [1.893, 9.213, 6.74], [2.971, 7.859, 0.171], [4.484, 9.107, 1.649], [4.281, 5.987, 2.676], [4.099, 1.035, 4.146], [2.222, 0.24, 0.881], [8.206, 5.251, 5.878], [9.521, 3.443, 9.58], [1.048, 4.158, 7.113], [5.391, 4.68, 5.463], [4.982, 3.431, 6.113], [1.885, 3.935, 0.369], [7.676, 2.717, 5.703], [5.561, 3.775, 0.974], [4.694, 8.926, 6.986], [0.637, 5.324, 3.757], [0.11, 2.6, 3.505], [9.391, 9.222, 6.556], [6.819, 0.765, 2.466], [2.319, 5.746, 5.504], [0.023, 5.717, 0.688], [9.024, 6.666, 9.785], [8.902, 3.368, 8.211], [7.68, 3.051, 2.147], [9.455, 0.582, 7.413], [1.767, 7.67, 9.436], [4.14, 6.083, 7.14], [4.132, 3.468, 1.052], [6.1, 4.357, 9.684], [5.899, 3.512, 7.363], [8.962, 7.699, 4.831], [0.365, 2.251, 0.154], [0.673, 8.257, 6.59], [0.429, 7.364, 5.345], [7.921, 1.674, 2.567], [6.042, 8.894, 6.298], [9.283, 1.437, 3.129], [6.574, 9.449, 3.35], [7.812, 6.151, 9.326], [3.55, 8.137, 4.249], [7.295, 5.035, 0.048], [9.273, 8.029, 9.576], [0.98, 9.825, 0.345], [3.173, 4.359, 0.419], [6.276, 3.433, 2.128], [2.593, 1.609, 1.014], [7.927, 6.564, 5.112], [2.812, 6.622, 6.655], [8.365, 9.057, 9.132], [8.597, 8.977, 5.518], [1.056, 6.226, 4.885], [0.958, 5.121, 8.127], [3.082, 8.943, 1.185], [4.123, 6.912, 9.792], [3.898, 2.051, 1.21], [3.514, 5.499, 9.401], [6.958, 1.719, 5.124], [5.415, 4.278, 8.38], [5.033, 5.968, 5.901], [5.58, 3.549, 3.412], [9.86, 0.098, 3.141], [7.023, 9.177, 9.184], [1.606, 2.586, 0.685], [1.319, 9.808, 3.438], [2.001, 4.259, 5.896]], "H": [[7.672, 5.254, 6.832], [2.515, 5.796, 9.126], [8.661, 4.404, 7.99], [2.084, 9.245, 7.815], [6.784, 9.032, 7.101], [3.263, 0.35, 8.835], [6.27, 7.082, 7.708], [7.294, 6.733, 8.602], [9.251, 5.158, 6.134], [6.448, 8.367, 9.626]], "Si": [[3.838, 6.355, 4.357], [6.421, 7.157, 5.907], [7.04, 7.912, 2.279], [4.85, 7.455, 8.161], [8.936, 4.114, 3.562], [7.177, 5.966, 3.487], [6.28, 0.998, 8.959], [3.333, 3.453, 6.97], [2.354, 1.329, 4.099], [3.255, 8.347, 6.017], [7.427, 2.498, 7.563], [5.372, 0.889, 1.244], [1.373, 6.874, 7.817], [5.275, 2.23, 4.648], [2.198, 8.241, 2.93], [2.014, 1.178, 6.327], [4.254, 0.696, 7.806], [3.869, 4.25, 2.844], [1.634, 3.634, 4.041], [8.561, 4.26, 1.081], [9.172, 8.198, 2.922], [4.696, 9.374, 3.473], [4.992, 7.219, 1.529], [0.744, 6.484, 2.27], [7.071, 9.815, 5.068]]}}, "structure_relaxed_by_dft": {"cubic_cell_side_angstrom": 9.869, "positions_angstrom": {"C": [[9.114, 0.394, 8.722], [0.233, 2.997, 7.365], [0.071, 0.967, 9.778], [0.704, 8.506, 9.86], [4.055, 4.869, 8.103], [0.686, 4.649, 9.58], [6.299, 4.491, 4.316], [7.686, 4.032, 5.043], [0.526, 1.705, 7.111], [1.927, 9.234, 6.747], [2.966, 7.861, 0.182], [4.485, 9.093, 1.648], [4.179, 5.981, 2.635], [4.075, 1.047, 4.134], [2.227, 0.248, 0.887], [8.182, 5.243, 5.88], [9.515, 3.457, 9.568], [1.05, 4.198, 7.113], [5.382, 4.662, 5.445], [4.949, 3.412, 6.09], [1.877, 3.942, 0.36], [7.72, 2.698, 5.678], [5.555, 3.787, 0.914], [4.742, 8.834, 7.038], [0.635, 5.387, 3.748], [0.075, 2.692, 3.392], [9.411, 9.258, 6.549], [6.813, 0.728, 2.469], [2.299, 5.794, 5.484], [0.048, 5.75, 0.694], [9.047, 6.667, 9.776], [8.909, 3.362, 8.204], [7.592, 2.959, 2.018], [9.494, 0.587, 7.432], [1.777, 7.682, 9.439], [4.128, 6.049, 7.119], [4.137, 3.446, 0.975], [6.094, 4.387, 9.634], [5.878, 3.5, 7.335], [8.937, 7.72, 4.839], [0.356, 2.27, 0.155], [0.695, 8.305, 6.567], [0.425, 7.403, 5.343], [7.884, 1.669, 2.559], [6.072, 8.835, 6.348], [9.264, 1.5, 3.092], [6.562, 9.417, 3.387], [7.874, 6.141, 9.257], [3.564, 8.158, 4.264], [7.293, 5.056, 9.866], [9.278, 8.055, 9.615], [0.987, 9.845, 0.341], [3.168, 4.365, 0.408], [6.236, 3.366, 2.074], [2.584, 1.615, 1.038], [7.917, 6.566, 5.103], [2.813, 6.63, 6.652], [8.368, 9.072, 9.155], [8.583, 8.99, 5.54], [1.051, 6.291, 4.882], [0.938, 5.148, 8.132], [3.059, 8.938, 1.221], [4.119, 6.904, 9.794], [3.905, 2.045, 1.187], [3.51, 5.497, 9.389], [6.921, 1.687, 5.211], [5.393, 4.268, 8.337], [5.007, 5.935, 5.887], [5.536, 3.514, 3.376], [9.858, 0.152, 3.156], [7.017, 9.181, 9.178], [1.6, 2.596, 0.693], [1.3, 9.851, 3.502], [1.968, 4.343, 5.851]], "H": [[7.662, 5.247, 6.846], [2.517, 5.807, 9.115], [8.639, 4.383, 7.957], [2.136, 9.212, 7.827], [6.833, 8.979, 7.14], [3.409, 0.124, 8.997], [6.286, 6.907, 7.675], [7.412, 6.733, 8.499], [9.24, 5.15, 6.118], [6.468, 8.366, 9.656]], "Si": [[3.791, 6.37, 4.328], [6.435, 7.11, 5.959], [7.021, 7.878, 2.315], [4.868, 7.383, 8.167], [8.952, 4.292, 3.54], [7.192, 5.929, 3.471], [6.243, 0.986, 8.895], [3.244, 3.517, 6.909], [2.34, 1.322, 4.271], [3.283, 8.346, 6.04], [7.444, 2.467, 7.532], [5.4, 0.86, 1.222], [1.371, 6.906, 7.806], [5.277, 2.216, 4.642], [2.193, 8.288, 2.965], [2.231, 1.265, 6.603], [4.244, 0.559, 7.855], [3.854, 4.242, 2.804], [1.641, 3.703, 4.005], [8.531, 4.256, 1.089], [9.144, 8.24, 2.941], [4.691, 9.379, 3.466], [4.991, 7.21, 1.542], [0.746, 6.552, 2.277], [7.03, 9.791, 5.12]]}}, "run_times": ["melt and quenches on learned NEPs in LAMMPS, and an anneal on PET-MAD-S 1.6, 6 runs (105 to 109 atoms): 6,288 to 7,293 s each on 4 vCPUs (AMD EPYC).", "r²SCAN+rVV10 relaxation in VASP, 3 runs (105 to 109 atoms): 404 to 2,530 s each on 16 vCPUs (AMD EPYC).", "r²SCAN response to a field in VASP, with no result: 48 s on 16 vCPUs (AMD EPYC).", "r²SCAN+rVV10 elastic constants in VASP, 3 runs (105 to 109 atoms): 376 to 935 s each on 16 vCPUs (AMD EPYC, Intel Xeon).", "HSE06 levels in VASP, 2 runs (109 atoms): 103 to 114 s each on 16 vCPUs (AMD EPYC).", "r²SCAN optical spectrum in VASP, 2 runs (109 atoms): 217 to 303 s each on 16 vCPUs (AMD EPYC, Intel Xeon).", "r²SCAN response to a field in VASP (109 atoms): 1,584 s on 16 vCPUs (AMD EPYC).", "r²SCAN+rVV10 force constants in VASP (109 atoms): 424 s on 16 vCPUs (Intel Xeon)."]}